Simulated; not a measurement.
{"step": "CCH2CH2CO* + O* → CCHCH2CO* + OH*", "face": "Ru(0001)", "about": "Part of a network of reactions for the thermal atomic layer deposition of Ru on itself. The slab was cut from the crystal at rev-vdW-DF2's lattice (a = 2.711, c = 4.276 Å), and is 6.4 Å thick, with its lowest 50% of atoms held. In rev-vdW-DF2's tests of this slab with Cl, CO and an adatom, a finer k-mesh than the energies' moved an energy of adsorption by up to 0.01 eV (0.5%), a wider cell (where the site was the same) by 0.01 eV (0.6%), and more held layers by 0.07 eV (3.3%), where the percentages are of those energies' mean size.", "method": "Plane-wave PAW DFT in our DFT code. rev-vdW-DF2 made the structures and vibrations, from starts that learned potentials proposed, and r²SCAN+rVV10, optB88-vdW and RPBE are single points on those structures. optB88-vdW is close kin to rev-vdW-DF2, so their agreement shows little, and RPBE has no dispersion, so it binds large fragments too weakly. A star marks what is adsorbed. Each fragment is alone in its cell on a clean face, where a film that grows is crowded and rough. Energies are electronic, with no zero-point energy unless they say so. The slab is Ru64, with its lowest 32 atoms held, in a cell of 1.02 nm² by 22.5 Å, with a dipole correction. Its k-mesh is 2×2 shifted for structures and 3×3 shifted for energies, which are extrapolated from a Gaussian smearing of 0.2 eV. Each energy had a search for lower electronic states. rev-vdW-DF2's also tested for a magnet, and the other methods have spin only where it found one. Wavenumbers are with the slab held still, so by the reduced mass the stretch of a bond to one of its atoms is too low, by up to about half where that atom is much the lighter. Reactants and products are each at their lowest found, and apart, from runs that aren't among those timed here. Atoms count as bonded within 1.22 times the sum of their covalent radii plus 0.1 Å, and hollows of different stacking aren't told apart.", "search": "The learned potential PET-MAD began 18 scans and 40 guesses with the bonds half made, and refined the lowest, which it also tried at 24 other places. Another learned potential climbed from 32 copies of the lowest tops. DFT tried 3 of the lowest paths, and a lower one may exist. Moves between sites and conformers are taken to be faster than the step. One calculator jumped between all these structures, which is the likely cause of any warning on its trajectory's energy.", "known_errors": ["Against 15 barriers of small molecules on Ru, Rh, Ir and NiAl, derived from measurements (three are those of functionals that match molecular beams, one of them RPBE), the mean absolute error was 0.41 eV (46% of the mean size) in rev-vdW-DF2, 0.50 (55%) in r²SCAN+rVV10, 0.35 (39%) in optB88-vdW and 0.16 (18%) in RPBE. On average rev-vdW-DF2 put the 7 from the gas 0.56 eV (77%) too low, the 5 splittings on the surface 0.29 eV (31%) too low and the 3 recombinations 0.28 eV (22%) too high. In rev-vdW-DF2, 29 differences between them of over 0.2 eV (0.87 on average) were 58% off, and 86% had the right sign. So rev-vdW-DF2 missed our pass mark (0.2 eV and 25%, with differences under 50% off and 85% right in sign). RPBE met it. Trends between faces are barely tested. No measured case had a halogen, a precursor or a large ligand, or was on Mo or a silicide.", "A random 162 steps were searched again on PET-MAD alone, about three times as hard and from another seed. In rev-vdW-DF2 its top was over 0.1 eV lower (about 14% of a typical barrier) in 24, and that much higher in 11. Only 10 of the lower ones were converged saddles that lead to the products, and those were at most 0.5 eV lower.", "As a test of the program alone, VASP made r²SCAN+rVV10 single points on the same structures for 1099 steps of smaller fragments without spin. Its barriers differed from our DFT code's by a mean 0.004 eV (0.6% of their mean size), and by at most 0.03."], "outcome": "The top is a saddle that was converged on DFT's forces, with a negative curvature along its mode. DFT relaxations from its two sides gave the structures before and after it. Those could stop at 0.05 eV/Å, so either may be a shelf and no true minimum.", "top_above_the_reactants_eV": {"rev-vdW-DF2": 1.57, "r²SCAN+rVV10": 1.68, "optB88-vdW": 1.67, "RPBE": 1.75, "range": "0.18 eV, 11% of their mean size (0.11 eV without RPBE)"}, "reaction_energy_eV": {"rev-vdW-DF2": 0.67, "r²SCAN+rVV10": 0.73, "optB88-vdW": 0.75, "RPBE": 0.86, "range": "0.19 eV, 25% of their mean size (0.08 eV without RPBE)", "signs": "agree"}, "rates": {"about": "By transition-state theory, at kT/h over the highest in free energy of the top and the two sides, with no tunnelling, diffusion or count of equivalent paths. Where two fragments meet, a constant is per site, and is to be multiplied by both coverages. The adsorbate's atoms vibrate harmonically on a rigid slab, with imaginary modes and those under 50 cm⁻¹ raised to that, which understates the entropy of what is loosely bound.", "°C": [200, 300, 400], "forward": {"rev-vdW-DF2_zero_point_change_to_the_top_eV": -0.16, "rev-vdW-DF2_prefactor_over_the_top_at_300_°C_per_s": "3.3e+12", "log10_rate_constant_per_s": {"rev-vdW-DF2": [-2.5, 0.1, 2.0], "r²SCAN+rVV10": [-3.6, -0.8, 1.2], "optB88-vdW": [-3.6, -0.7, 1.3], "RPBE": [-4.4, -1.4, 0.7], "range": [1.9, 1.5, 1.3], "range_without_RPBE": [1.1, 0.9, 0.8]}}, "backward": {"rev-vdW-DF2_zero_point_change_to_the_top_eV": -0.09, "rev-vdW-DF2_prefactor_over_the_top_at_300_°C_per_s": "2.2e+12", "log10_rate_constant_per_s": {"rev-vdW-DF2": [3.8, 5.2, 6.3], "r²SCAN+rVV10": [3.3, 4.8, 5.9], "optB88-vdW": [3.5, 5.1, 6.1], "RPBE": [3.9, 5.4, 6.4], "range": [0.6, 0.6, 0.5], "range_without_RPBE": [0.5, 0.4, 0.4]}}}, "in_rev-vdW-DF2": {"apart": {"CCH2CH2CO*": "C to 3 Ru; C to 1 Ru; O to 1 Ru", "O*": "O to 3 Ru", "CCHCH2CO*": "C to 3 Ru; C to 1 Ru; C to 2 Ru; O to 1 Ru", "OH*": "O to 3 Ru"}, "along_the_path": {"before": {"eV_against_the_top_on_the_structures_mesh": -1.22, "parting_C2–H4_Å": 1.1, "forming_H4–O10_Å": 3.55, "bonded": "C to 3 Ru; C to 1 Ru; O to 1 Ru; O to 3 Ru"}, "top": {"eV_against_the_top_on_the_structures_mesh": 0.0, "parting_C2–H4_Å": 1.44, "forming_H4–O10_Å": 1.33, "bonded": "C to 3 Ru; C to 1 Ru (×2); O to 1 Ru; O to 2 Ru"}, "after": {"eV_against_the_top_on_the_structures_mesh": -0.85, "parting_C2–H4_Å": 3.66, "forming_H4–O10_Å": 0.97, "bonded": "C to 3 Ru; C to 1 Ru; C to 2 Ru; O to 1 Ru; O to 3 Ru"}}, "at_the_top": {"bonds_to_the_slab_Å": {"C1–Ru(s)": [1.97, 2.02, 2.04], "C2–Ru(s)": [2.44], "C8–Ru(s)": [2.03], "O9–Ru(s)": [2.12], "O10–Ru(s)": [2.02, 2.06]}, "own_bonds_Å": {"C1–C2": 1.45, "C2–C5": 1.53, "C5–C8": 1.51, "C8–O9": 1.27}, "bader_charge_e": -1.53, "bader_charges_e": {"C1": -0.5, "C2": -0.16, "C5": 0.04, "C8": 0.58, "O9": -1.06, "O10": -0.9}, "work_function_eV": {"clean": 5.3, "with_it": 4.87}, "d_band_centre_of_the_bonded_atoms_when_clean_eV": -1.46, "largest_move_of_a_slab_atom_Å": 0.16, "wavenumbers_cm-1": "1547i 110 159 204 235 311 338 365 379 406 464 508 543 573 666 831 891 935 1005 1083 1106 1174 1181 1243 1300 1374 1382 2913 2984 3024", "structure_Å": "C1 0.00 0.00 1.25; C2 -0.95 -0.10 2.34; H3 -0.85 -0.94 3.03; H4 -2.31 -0.06 1.89; C5 -1.08 1.29 2.99; H6 -0.26 1.44 3.70; H7 -2.03 1.46 3.52; C8 -0.91 2.31 1.88; O9 -1.25 3.52 2.08; O10 -3.50 0.48 1.60; Ru(s) -1.44 -0.76 0.04; Ru(s) 1.40 -0.75 0.07; Ru(s) -0.03 1.72 0.14; Ru(s) -1.39 4.01 0.02; Ru(s) -4.10 -0.69 0.07; Ru(s) -2.82 1.64 0.04"}}, "run_times": ["a search for a fragment's poses with the learned potential PET-MAD (73 atoms): 465 s on 16 vCPUs (AMD EPYC).", "a search for a step's saddles with the learned potential PET-MAD (74 atoms): 416 s on 16 vCPUs (AMD EPYC).", "rev-vdW-DF2 search for a saddle and its ends in our DFT code, with the learned potential PET-MAD choosing the steps, 2 runs (74 atoms): 431 to 2,251 s each on 16 vCPUs (AMD EPYC, Intel Xeon).", "rev-vdW-DF2 relaxation of a slab in our DFT code (64 atoms): 29 s on 16 vCPUs (AMD EPYC).", "rev-vdW-DF2 single point on a slab in our DFT code, with a search for lower electronic states, 3 runs (64 to 74 atoms): 16 to 358 s each on 16 vCPUs (AMD EPYC, Intel Xeon).", "r²SCAN+rVV10 single point on a slab in our DFT code, with a search for lower electronic states, 2 runs (64 to 74 atoms): 130 to 177 s each on 16 vCPUs (AMD EPYC).", "optB88-vdW single point on a slab in our DFT code, with a search for lower electronic states, 2 runs (64 to 74 atoms): 32 to 50 s each on 16 vCPUs (AMD EPYC).", "RPBE single point on a slab in our DFT code, with a search for lower electronic states, 2 runs (64 to 74 atoms): 24 to 123 s each on 16 vCPUs (AMD EPYC, Intel Xeon).", "searches for saddles and their ends with a learned potential, and not DFT (74 atoms): 10 s on one shared H100.", "rev-vdW-DF2 force constants of an adsorbate by finite differences in our DFT code, 2 runs (74 atoms): 640 to 814 s each on 16 vCPUs (AMD EPYC, Intel Xeon)."]}